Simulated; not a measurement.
{"formula": "Ce4IrBr5", "space_group": "C2/m", "property": "magnetic ground state among collinear orders", "method": {"name": "r²SCAN+U (U = 1 eV on Ce)", "program": "dft", "known_error": "On oxides and halides of Ce and uranium we have tested it on only two measured magnets, which are too few to give its error."}, "notes": ["The moments are spins alone, and a site's is that within a sphere whose radius is about 0.4 of its atom's shortest bond.", "A label such as Ce1 counts that element's sites, in the structure's order."], "caution": "Some of these results are doubtful; see the notes after them.", "structure": {"cell": {"a": 18.79, "b": 4.333, "c": 8.787, "beta": 105.41}, "sites": [["Ce", "4i", 0.1484, 0, 0.0865], ["Ce", "4i", 0.4983, 0, 0.776], ["Ir", "2a", 0, 0, 0], ["Br", "2c", 0, 0, 0.5], ["Br", "4i", 0.3284, 0, 0.6621], ["Br", "4i", 0.3284, 0, 0.1517]], "relaxed_in": "r²SCAN+U (U = 1 eV on Ce)", "starting_structure": "a calculated one from the Open Quantum Materials Database"}, "values": {"magnetic_order": "ferromagnetic", "kind_of_order_is_decided_in_this_method": false, "net_moment_μB_per_formula_unit": 6.0, "magnetisation_T": 0.2, "site_moments_μB": {"Ce1": 1.14, "Ce2": 1.16, "Ir": -0.14}, "spin_polarisation_at_fermi_level_percent": -76, "list_of_orders": [{"order": "spins opposed in none of the Ce2–Ce2 pairs at 3.92 Å, none of the Ce1–Ce2 pairs at 3.94 Å, all of the Ce2–Ce2 pairs at 4.87 Å, none of the Ce1–Ce1 pairs at 4.97 Å, none of the Ce1–Ce2 pairs at 6.42 Å and all of the Ce2–Ce2 pairs at 6.52 Å", "energy_meV_per_magnetic_atom": -32}, {"order": "parallel spins with another filling of the orbitals", "energy_meV_per_magnetic_atom": -31}, {"order": "spins opposed in none of the Ce2–Ce2 pairs at 3.92 Å, none of the Ce1–Ce2 pairs at 3.94 Å, none of the Ce2–Ce2 pairs at 4.87 Å, all of the Ce1–Ce1 pairs at 4.97 Å, all of the Ce1–Ce2 pairs at 6.42 Å and none of the Ce2–Ce2 pairs at 6.52 Å", "energy_meV_per_magnetic_atom": -29}, {"order": "spins opposed in all of the Ce2–Ce2 pairs at 3.92 Å, all of the Ce1–Ce2 pairs at 3.94 Å, all of the Ce2–Ce2 pairs at 4.87 Å, all of the Ce1–Ce1 pairs at 4.97 Å, all of the Ce1–Ce2 pairs at 6.42 Å and all of the Ce2–Ce2 pairs at 6.52 Å", "energy_meV_per_magnetic_atom": -8.2}, {"order": "parallel spins", "energy_meV_per_magnetic_atom": 0}]}, "ground_state": {"method": "r²SCAN+U", "program": "dft", "energy_above_hull_meV_per_atom": 5}, "notes_on_the_results": {"notes": ["By their coarse meshes of k-points, the list's energies can be several meV off.", "The polarisation is averaged over about 0.1 eV, and is negative since it favours the minority spin.", "The magnetic order is undecided, since the lowest states are too close to rank with confidence. One of them has opposed spins and no net moment, and the values are for another. The pairs that Br bridges at over 140° are Ce–Br–Ce at 6.42 Å (178°) and 6.52 Å (180°).", "This is the lowest state found from 11 collinear starts. The list's distances and energies, per Ce, are from rougher runs with fewer k-points, on the structure relaxed from parallel spins. With the full k-points, the best other state lies 0.3 meV per Ce higher. The list leaves out further states, from −8.3 up.", "The rougher runs and the final ones disagree by far more than their k-points explain, so they probably reached different fillings of the orbitals. So the differences from parallel spins in the list aren't couplings of the spins, and the order is in doubt.", "The electrons with a U may settle in several states, and this is the lowest that a search found in this cell. The orbitals with a U have less symmetry than the starting structure, and the atoms were free to follow. The moment on Ce is the spin alone, without the orbital moment, which opposes the spin and is usually larger. A run that starts from free atoms' orbitals, with high parallel spins, ends instead in another metallic state. That lies 14 meV per atom above the lowest state that a search of the orbitals finds, with both on a starting guess that a learned potential had relaxed and DFT hadn't.", "The majority spin has a gap of 0.18 eV, with the Fermi level within 0.05 eV of its lower edge.", "Its bands and formation energy have no values with spin–orbit coupling, since the further runs for that didn't find the crystal's magnetic state again.", "The sizes of their spin moments in μB with the coupling, and in brackets without it, are: Ce 1.13 (0.85 to 1.15), net 5.90 (1.94) per formula unit.", "The crystal comes out as a metal with its U, which suits insulators: a U favours moments, and an order of charges or orbitals that would open a gap can be missed.", "The ground state leaves out spin–orbit coupling, which would change its few states at the Fermi level."]}}